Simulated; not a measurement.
{"material": "amorphous Si₆₀H₁₉N₁₁C₁₀ at 2.290 g/cm³", "nominal_atomic_percent": {"C": 10.0, "H": 19.0, "N": 11.0, "Si": 60.0}, "how_its_cells_were_made": "Learned potentials (NEPs) cooled 6 melts of about 113 atoms (starting temperature 3300 to 3600 K) at 7.2 to 7.9 K/ps, at the stated density. Of several coolings of each, the amorphous one of lowest energy was annealed by the learned potential PET-MAD. The amorphous ones were 6 from NEP89. VASP, in r²SCAN+rVV10 without spin, then relaxed each glass's atoms at 0 K. Springs hindered gas molecules from forming while it was hot. The density is an input. So fast a quench leaves far more dangling bonds than a real film has, and the composition may really crystallise or unmix.", "caution": "Some of these results are doubtful; see the notes after them.", "cell": "Number 3 of 6. One cell's values scatter about the glass's.", "atoms_in_the_cell": {"C": 11, "H": 22, "N": 12, "Si": 68}, "structure": {"method": "A learned potential's quench, last relaxed in r²SCAN+rVV10 by our DFT code.", "cubic_cell_side_angstrom": 11.741, "positions_angstrom": {"C": [[6.19, 8.33, 8.0], [6.63, 8.21, 11.08], [4.06, 11.53, 6.23], [3.72, 0.84, 3.02], [5.57, 7.75, 2.09], [4.66, 7.84, 4.94], [2.73, 1.64, 3.83], [3.78, 6.57, 11.64], [1.83, 7.15, 2.72], [2.97, 5.12, 6.6], [2.98, 6.13, 2.87]], "H": [[11.66, 11.42, 11.42], [2.37, 4.37, 6.07], [3.12, 11.52, 5.7], [4.06, 8.72, 4.72], [5.1, 8.27, 8.08], [5.67, 8.18, 5.16], [4.25, 7.38, 5.85], [4.36, 1.49, 2.41], [4.62, 10.61, 6.04], [4.64, 0.62, 5.83], [4.38, 0.26, 3.67], [3.73, 5.49, 5.91], [2.44, 2.55, 3.28], [2.32, 5.96, 6.86], [2.87, 9.57, 6.03], [6.47, 9.39, 7.96], [6.51, 7.87, 7.06], [5.59, 10.09, 3.47], [6.52, 2.25, 1.92], [2.72, 5.34, 3.59], [6.01, 5.5, 8.74], [3.15, 2.02, 4.78]], "N": [[0.09, 2.1, 4.42], [3.29, 9.71, 2.26], [6.54, 5.48, 0.62], [2.96, 7.83, 0.03], [0.88, 9.27, 0.98], [0.93, 11.3, 5.28], [10.95, 11.26, 0.4], [8.56, 4.29, 10.8], [6.44, 5.88, 9.57], [1.13, 11.63, 2.5], [10.6, 9.91, 2.76], [0.03, 5.01, 3.49]], "Si": [[9.92, 9.82, 11.22], [0.07, 10.53, 1.77], [9.85, 9.14, 7.79], [3.23, 2.16, 10.88], [9.37, 7.32, 9.14], [8.45, 8.46, 4.21], [1.14, 4.99, 10.39], [9.36, 10.72, 6.14], [11.19, 3.36, 3.34], [0.12, 8.51, 11.28], [7.54, 0.38, 6.52], [7.99, 4.94, 3.69], [5.47, 2.89, 11.15], [5.73, 4.65, 3.73], [2.89, 2.22, 8.55], [0.68, 1.82, 8.04], [8.08, 5.87, 1.58], [5.59, 7.11, 0.32], [10.09, 1.1, 0.6], [7.64, 9.42, 0.29], [6.87, 4.72, 10.75], [8.95, 0.89, 2.63], [5.79, 3.26, 7.53], [9.42, 10.62, 3.81], [6.1, 1.0, 8.36], [2.26, 8.3, 10.16], [11.31, 3.06, 1.04], [9.69, 4.81, 0.29], [8.92, 2.25, 6.19], [9.14, 6.42, 5.12], [3.57, 11.71, 11.55], [9.21, 3.31, 9.5], [11.42, 6.26, 11.64], [11.15, 4.67, 6.87], [0.95, 7.86, 4.3], [1.44, 9.64, 5.68], [0.17, 6.3, 2.24], [5.24, 3.01, 5.28], [2.31, 8.48, 1.52], [3.17, 6.05, 9.85], [3.32, 5.22, 1.21], [11.52, 5.95, 4.98], [3.77, 4.39, 8.15], [7.04, 7.53, 9.47], [0.58, 11.33, 8.95], [5.93, 11.1, 0.59], [6.69, 0.94, 10.63], [6.62, 1.37, 4.6], [7.49, 8.04, 2.17], [2.79, 11.37, 1.94], [3.95, 0.17, 8.05], [8.96, 2.87, 3.92], [9.14, 5.85, 7.33], [0.47, 9.19, 7.76], [1.13, 0.76, 4.04], [8.02, 3.87, 7.58], [1.8, 3.59, 0.35], [8.97, 1.15, 10.28], [10.62, 8.19, 3.24], [9.99, 11.02, 9.27], [6.72, 0.82, 2.3], [11.57, 11.4, 6.64], [11.24, 2.41, 6.06], [4.7, 6.74, 3.44], [5.42, 4.19, 1.41], [5.03, 9.53, 2.19], [11.49, 3.76, 9.0], [2.78, 10.6, 9.68]]}}, "density": {"method": "It's an input.", "g_per_cm3": 2.29}, "pressure": {"method": "The static pressure at that density, in r²SCAN+rVV10 by our DFT code.", "known_error": "It was within 1.5 GPa of VASP's in 19 films. It depends on the quench, and isn't a prediction of a deposited film's stress.", "gpa": 1.9}, "thermal_conductivity": {"method": "Calculated by the harmonic theory of Allen and Feldman, in r²SCAN+rVV10 without spin, by our plane-wave PAW DFT code. That relaxed the cell's atoms again at its volume, to 0.003 eV/Å, and found its force constants by perturbation theory, at 500 eV and the k-point (¼, ¼, ¼). They were interpolated to 4×4×4 wavevectors. The long-ranged forces of the Born charges are left out in this cell, where the filled and empty levels at that k-point, which may be a defect's, lie within 0.5 eV, and the levels there are smeared by 0.05 eV. A mode's diffusivity sums its couplings to the others by the heat flux, and we gave that sum's delta function a Gaussian's standard deviation of 1.3 meV, which is four spacings of the lower half of the modes. The modes have Bose–Einstein statistics, and the structure is frozen at every temperature. Anharmonicity, the long free paths of sound waves, any electrons' heat and a film's interfaces are left out.", "known_error": "It failed its check, and can read far too low. For 17 films of silicon nitride, silicon and carbon at room temperature, it gave a median 0.7 of the measured value, and 0.4 to 1.0 for eight in ten. It told them apart no better than one constant does. Hydrogenated silicon came out at a third of the measured value, and a bulk diamond-like carbon at under a tenth. Three carbon films read 0.8 to 1.5 at room temperature, and 0.4 to 0.9 at 100 K.", "cautions": ["Some of these results are doubtful; see the notes after them."], "at_300_k_w_per_m_k": 0.645, "along_x_y_and_z_at_300_k_w_per_m_k": [0.665, 0.684, 0.584], "by_temperature_w_per_m_k": {"100 K": 0.366, "150 K": 0.492, "200 K": 0.568, "250 K": 0.615, "300 K": 0.645, "400 K": 0.678, "500 K": 0.696, "600 K": 0.706}, "notes_on_the_results": {"cautions": ["In this cell, halving or doubling the Gaussian changes the value at 100 K by 12%."]}}, "notes_on_the_results": {"caution": ["Some or all of this glass's cells have partly unmixed, into domains about as wide as a cell. So the values can depend on the cell's size, and needn't be a uniform glass's."]}, "run_times": ["r²SCAN+rVV10 relaxation, perturbation theory and Allen–Feldman sums in our DFT code (113 atoms): 828 s on 16 vCPUs (AMD EPYC)."]}